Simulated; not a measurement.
{"property": "migration barrier of a dopant or an impurity", "host": "Cu", "host_structure": "fcc", "guest": "Si", "defect": "Si on a site of Cu, paired with a vacancy of Cu", "definition": "The highest point of the lowest path that was found on which the guest can travel without end in at least one direction, counted from the defect's lowest form (a form is a relaxed local minimum). As for diffusion in equilibrium, the path needn't pass through that form, though a guest that starts there has to get out of it first. Only paths on which the vacancy stays within 3.6 Å of the guest's site count, so the path has any way that the vacancy needs round the guest as well as their exchange. It leaves out the energy to form the vacancy.", "method": "Plane-wave PAW DFT in our DFT code, on the host's r²SCAN lattice, with the supercell fixed and all atoms free. Forms were relaxed from many starts and joined by climbing-image elastic bands, in r²SCAN at 420 eV, in 108 sites with 2×2×2 k-points. In all it took 7 relaxations and 12 bands in r²SCAN. r²SCAN's barrier is from single points on the deciding structures, at 520 eV with 4×4×4 k-points. It has no spin polarisation. There is no zero-point, thermal, spin–orbit or added dispersion term.", "known_errors": "r²SCAN missed 10 measured activation energies of solutes in Cu and Al by 0.23 eV on average (at worst 0.56 too low). No other host was checked. The search can miss a lower form or path. A second one, with other random starts and twice the effort, moved 3 of 97 barriers by over 0.1 eV. VASP, on the same structures, came within 0.02 eV of 18 r²SCAN barriers of closed-shell defects in hosts with a gap, on average, and 0.11 at worst.", "migration_barrier_eV": {"r2SCAN": 0.76}, "r2SCAN_barrier_is_for_travel": "in all three dimensions", "highest_hop_in_which_the_guest_moves": {"top_over_the_lowest_form_eV": {"r2SCAN": 0.76}, "top_over_its_own_lower_end_in_r2SCAN_as_relaxed_eV": 0.82}, "diffusion_by_thermal_vacancies": {"about": "The activation energy is the formation energy, less the binding (positive if they attract), plus the migration barrier, all in r²SCAN.", "r2SCAN_vacancy_formation_eV": 1.18, "r2SCAN_binding_of_the_lowest_pair_eV": 0.16, "r2SCAN_activation_energy_eV": 1.78}, "directions": {"about": "These are r²SCAN's as relaxed, and those by extent count from form A. Directions and planes are in the conventional cell, and stand for their equivalents, which together may span more dimensions than one path does. All but the lowest had a lighter search, and so are upper bounds.", "r2SCAN_barriers_by_extent_of_travel_eV": {"in all three dimensions": 0.82}}, "path": {"about": "Structures and energies here are r²SCAN's as relaxed, before the final single points, and energies count from form A. A letter stands for all of a form's copies by symmetry, and a hop may be taken either way. Up to five of the lowest forms are listed, with those on the path. Other atoms than those named may lie well off their sites.", "forms": {"A": {"r2SCAN_energy_eV": 0.0, "is": "Si on a site of Cu, with a site of Cu empty 2.5 Å from its own. Nearest to the guest are 11 Cu at 2.48 to 2.53 Å."}, "B": {"r2SCAN_energy_eV": -0.01, "is": "Si on a site of Cu, with a site of Cu empty 3.6 Å from its own. Nearest to the guest are 12 Cu at 2.50 to 2.53 Å."}}, "hops": [{"hop": 1, "between": ["A", "A"], "largest_moves": "Si by 2.5 Å", "r2SCAN_energies_along_it_eV": [0.0, 0.19, 0.65, 0.82, 0.62, 0.21, 0.0], "is_the_highest": true}, {"hop": 2, "between": ["A", "A"], "largest_moves": "Cu by 2.4 Å", "r2SCAN_energies_along_it_eV": [0.0, 0.16, 0.57, 0.72, 0.53, 0.17, 0.0]}], "a_sequence_of_hops_that_repeats": [1, 2], "at_the_highest_saddle": "Nearest to the guest are 4 Cu at 2.29 Å and 4 Cu at 2.73 Å.", "r2SCAN_top_of_the_lowest_path_found_that_passes_through_B_as_relaxed_eV": 0.85}, "r2SCAN_as_relaxed_by_sites_in_the_supercell_eV": {"108": 0.83}, "structures": {"about": "The cells are the host's r²SCAN ones. The atoms are those within 4.5 Å of the guest, in Å from it, as r²SCAN relaxed them. The saddle needn't lie beside the lowest form.", "space_group": "Fm-3m (225)", "conventional_cell_ang": [[3.577, 0.0, 0.0], [0.0, 3.577, 0.0], [0.0, 0.0, 3.577]], "supercell_ang": [[0.0, 0.0, 10.73], [10.73, 0.0, 0.0], [0.0, 10.73, 0.0]], "lowest_form": ["Si 0.00 0.00 0.00", "Cu 0.02 1.77 1.74", "Cu 1.77 0.02 -1.74", "Cu 1.77 0.02 1.74", "Cu 0.02 1.77 -1.75", "Cu -1.78 1.77 0.00", "Cu 1.78 -1.78 0.00", "Cu -1.79 -0.01 -1.78", "Cu -1.79 -0.01 1.78", "Cu 0.00 -1.79 1.78", "Cu -1.78 -1.79 0.00", "Cu -0.01 -1.79 -1.78", "Cu 0.02 3.57 0.00", "Cu 3.58 0.01 0.00", "Cu 0.00 0.00 3.58", "Cu 0.00 0.00 -3.59", "Cu -3.60 -0.01 0.00", "Cu 0.00 -3.60 0.00", "Cu 3.55 1.78 1.77", "Cu 1.78 3.55 1.77", "Cu 1.78 3.55 -1.78", "Cu 3.55 1.77 -1.78", "Cu 1.78 1.78 3.56", "Cu 1.78 1.77 -3.57", "Cu -1.79 3.56 1.78", "Cu -1.79 3.56 -1.79", "Cu 3.56 -1.79 -1.79", "Cu 3.56 -1.79 1.78", "Cu -1.79 1.78 3.57", "Cu -1.79 1.78 -3.57", "Cu 1.78 -1.80 3.57", "Cu 1.78 -1.80 -3.57", "Cu -3.58 1.78 1.78", "Cu -3.58 1.78 -1.79", "Cu 1.78 -3.58 -1.78", "Cu 1.78 -3.59 1.78", "Cu -1.79 -1.80 3.57", "Cu -1.79 -1.80 -3.58", "Cu -3.58 -1.80 -1.79", "Cu -1.79 -3.59 1.79", "Cu -3.58 -1.80 1.79", "Cu -1.79 -3.59 -1.79"], "highest_saddle": ["Si 0.00 0.00 0.00", "Cu -0.90 0.90 -1.90", "Cu -0.90 0.90 1.90", "Cu 0.90 -0.90 -1.90", "Cu 0.90 -0.90 1.90", "Cu -2.60 0.83 0.00", "Cu -0.83 2.60 0.00", "Cu 0.84 -2.60 0.00", "Cu 2.60 -0.84 0.00", "Cu -2.66 -0.90 -1.79", "Cu -2.66 -0.90 1.79", "Cu 0.90 2.66 -1.79", "Cu 0.90 2.66 1.79", "Cu -0.90 -2.67 -1.79", "Cu -0.90 -2.67 1.79", "Cu 2.67 0.90 -1.79", "Cu 2.67 0.90 1.79", "Cu -2.66 -2.66 0.00", "Cu 2.66 2.66 0.00", "Cu -0.91 -0.92 -3.63", "Cu -0.91 -0.92 3.63", "Cu 0.92 0.91 -3.63", "Cu 0.92 0.91 3.63", "Cu -2.67 2.67 -1.78", "Cu -2.67 2.67 1.78", "Cu 2.67 -2.67 -1.78", "Cu 2.67 -2.67 1.78"]}, "warnings_in_any_run_including_those_set_aside": {"cutoff_below_recommended": "The cutoff of 420 eV is below the recommended 500 eV."}, "run_times": ["a stretch of the search, which is many r²SCAN relaxations and elastic bands, in our DFT code, 2 runs (107 atoms): 2,837 to 4,323 s each on 16 vCPUs (AMD EPYC).", "r²SCAN single point, at the higher cutoff and on the finer mesh, in our DFT code, 4 runs (107 atoms): 269 to 489 s each on 16 vCPUs (AMD EPYC).", "r²SCAN relaxation and single point of a cell without the pair, in our DFT code, 3 runs (107 to 108 atoms): 389 to 448 s each on 16 vCPUs (AMD EPYC)."]}